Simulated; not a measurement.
{"formula": "Na2LiTlCl4", "space_group": "Cmcm", "property": "band gap", "method": {"name": "HSE06, without phonons or spin–orbit coupling, but for the values that name the coupling", "program": "dft", "known_error": "In our tests on ten halides of Tl or Pb, HSE06 without spin–orbit coupling missed the measured gap by 0.3 eV on average, either way."}, "notes": ["The change that spin–orbit coupling makes to the gap is from HSE06 made self-consistent with it.", "In our tests on five halides of Tl or Pb, HSE06's gap with the coupling was 0.4 to 1.0 eV narrower than the measured one.", "Coordinates of k are in the reciprocal axes of the conventional cell."], "values": {"band_gap_eV": 5.25, "gap_type": "indirect", "valence_top_at": "zone-boundary point k = (0, 1, 0)", "conduction_bottom_at": "zone-boundary point k = (0.5, 0.5, 0)", "least_direct_gap_eV": 5.6, "least_direct_gap_at": "zone-boundary point k = (0.5, 0.5, 0)", "band_gap_with_spin_orbit_eV": 4.9, "least_direct_gap_with_spin_orbit_eV": 5.22}, "structure": {"cell": {"a": 4.008, "b": 13.733, "c": 13.674}, "sites": [["Na", "8f", 0, 0.3719, 0.048], ["Li", "4c", 0, 0.8411, 0.25], ["Tl", "4c", 0, 0.1141, 0.25], ["Cl", "4a", 0, 0, 0], ["Cl", "4c", 0, 0.429, 0.25], ["Cl", "8f", 0, 0.2594, 0.616]], "relaxed_in": "r²SCAN+rVV10", "starting_structure": "a calculated one from the Alexandria database"}, "ground_state": {"method": "r²SCAN+rVV10", "program": "dft", "energy_above_hull_meV_per_atom": 27, "band_gap_eV": 4.67, "band_gap_with_spin_orbit_eV": 4.28, "magnetic_order": "none"}, "run_times": {"this_property": ["HSE06 single point with band energies, 2 runs (16 atoms, 12 k-points): 19 s (bands at 2 k-points) and 26 s (bands at 5 k-points) on 16 vCPUs (Intel Xeon).", "HSE06+SOC single point with band energies (16 atoms, 12 k-points, bands at 2 k-points): 1.7 min on 16 vCPUs (Intel Xeon).", "Together these used 39 vCPU-minutes."]}}